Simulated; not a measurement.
{"film": "amorphous Ga₂O₃", "defect": "two H in an oxygen vacancy", "method": "Plane-wave PAW DFT in VASP 6.6.1, with the potentials In_d, Ga_d_GW, Zn, O and H, at 450 eV, in a periodic amorphous cell of about 72 metal atoms, made self-consistent at the one k-point (¼, ¼, ¼). Each run begins with a rough one in PBEsol, which in a charged cell gives a BRMIX warning, as it starts from neutral atoms. Every run is a single point at a structure that r²SCAN relaxed in our DFT code, in a cell that a learned potential had quenched. A defect's structure is a minimum from a search about one site. It needn't be the lowest there, nor its charge the stable one. The cell has one defect for about 100 O, and a uniform background cancels any charge. Its O are matched to the perfect film's by the least movement, which also names any vacant site, and a distance from the defect is from the nearest of that site and its H. r²SCAN and LAK are meta-GGAs, and HSE06 is a screened hybrid. A quadrupole coupling, as NMR sees it, is C_Q = eQV_zz/h, where V_zz is the largest principal value in size of the electric field gradient at the nucleus, with the atoms at rest and no spin. η is that tensor's asymmetry, from 0 to 1, and near 1 the sign of C_Q means little. Q is 2.85783 for ²H, −25.58 for ¹⁷O, 772 for ¹¹⁵In, 107 for ⁷¹Ga and 122 for ⁶⁷Zn, in mb (Pyykkö, Mol. Phys. 116, 1328, 2018), the last good to 8%. The cores are frozen, so their polarisation is left out. The atoms described are any H, any hydroxyl's O, the nearest metal to any H on metal and, where electrons are trapped, the nearby metal or pair of metals whose spheres gain most s electrons in r²SCAN. Beside an H, those must also match the metals that hold the electrons in our DFT code. If that leaves no O or no metal, the most changed one is added, which is that within 4 Å whose 1s level the defect moves most, up or down. In, Ga and Zn count as bonded to O within 2.65, 2.35 and 2.5 Å, and to H within 2.45, 2.2 and 2.25, and H to O within 1.3.", "film's_making": "The film is modelled by 8 cubic, periodic and stoichiometric cells of 180 atoms, with no surface and no hydrogen of their own. A learned potential cooled each from a melt, at 10 K/ps from 1,900 to 700 K, at no pressure. r²SCAN relaxed the cells to zero pressure, though a cube keeps a shear stress of about 1 GPa, and aged them: it put a vacancy (neutral, and +2) or a proton at each O, or a hydride beside each metal atom, relaxed, undid that and relaxed again, and kept any form that was over 0.04 eV lower with no O–O or metal–metal bond. A wider search can still find lower ones. A sputtered or ALD film isn't made so, and its structure may differ.", "known_errors": "Against PySCF's r²SCAN with all electrons in 11 small molecules, the gradients at In, Ga and Zn were on average 10 to 12% too small with the usual potentials, and 2 to 4% with semicore ones, which free the next s and p shells. With either they were about 4% too small at O, and 3% too large at H. In four cells of amorphous InGaZnO₄, semicore potentials raised In's by 10%, Ga's by 9% and Zn's by 4%. No value here is corrected for that. In five defects' cells with the usual potentials, a cutoff of 600 eV or four k-points moved an element's in r²SCAN by under 1% on average. No larger cell was tried, and no second code has repeated a film.", "lab_check": "Against seven measured couplings of Zn, Ga and O in crystalline oxides and hydroxides, r²SCAN's median miss was 20%, which misses our bar of 15%, LAK's 20% and HSE06's 18%. r²SCAN's were 20 to 26% too small at three Ga, 43% at the one Zn, and up to 17% too large at three O. With semicore potentials, which we tried afterwards, its median miss was 18%. We found none at In or H, or in a film.", "series": "Quadrupole couplings: pairs of H in oxygen vacancies in amorphous Ga₂O₃", "cell": {"name": "cell 3, site 104", "atoms_with_no_defect": "Ga72 O108", "side_Å": 12.74, "film's_density_g/cm³": 5.26}, "charge": "0", "hydrogen_is": "two H on metals", "metals_about_the_vacant_site_in_the_perfect_film": "Ga3", "atoms_within_4_Å_of_the_defect_or_described_below,_by_their_numbers_in_this_cell,_xyz_in_Å": "the vacant site: -0.08 1.44 -1.06; H 179: 0.00 0.00 0.00; H 180: -0.13 1.64 -1.39; Ga 24: -0.93 -0.17 1.24; Ga 22: -0.45 0.41 -2.37; Ga 7: 1.44 0.80 -0.12; Ga 6: -1.02 2.86 0.12; O 85: 1.33 -0.42 -1.71; O 73: -0.89 -1.96 0.61; O 171: 0.51 2.00 1.12; O 176: 2.26 -0.63 0.76; O 175: -2.05 1.22 0.73; O 80: 0.46 4.01 -0.61; O 90: -2.12 1.15 -3.08; O 118: -2.25 3.24 -1.29; O 158: 0.00 2.93 -3.74; Ga 39: 0.42 4.22 -2.48; O 166: -1.36 -1.24 -2.30; O 87: 0.47 0.38 -4.05; O 116: 2.90 1.76 -0.74; Ga 49: -1.55 -2.54 -1.02; O 125: -0.56 -0.42 3.07; Ga 55: 2.55 -1.72 -0.87; Ga 17: -3.46 1.83 -1.86; Ga 64: 0.37 -3.27 1.07; Ga 27: -1.65 2.31 -4.51; Ga 61: 3.28 2.50 -2.40; O 100: 1.63 -3.28 -0.35; O 120: 2.32 4.07 -2.84; Ga 60: 1.39 2.02 -4.83; O 104: 2.86 1.24 -3.70; Ga 16: 1.94 -0.81 -3.54; O 88: 1.05 -2.69 2.68; O 178: -2.03 4.14 1.09; O 130: -3.71 -0.13 -1.51", "nuclei": [{"nucleus": "²H of atom 179", "is": "an H on metal", "neighbours_(and_how_many_O_each_metal_has)": "Ga at 1.56 Å (3 O), Ga at 1.65 Å (4 O); nearest O at 2.21 and 2.24 Å; H at 2.15 Å", "C_Q_MHz": {"r²SCAN": 0.106, "LAK": 0.109, "HSE06": 0.108}, "η": {"r²SCAN": 0.33, "LAK": 0.33, "HSE06": 0.34}}, {"nucleus": "²H of atom 180", "is": "an H on metal", "neighbours_(and_how_many_O_each_metal_has)": "Ga at 1.60 Å (4 O), Ga at 2.14 Å (5 O), Ga at 2.19 Å (4 O); nearest O at 2.54 and 2.56 Å; H at 2.15 Å", "C_Q_MHz": {"r²SCAN": 0.07, "LAK": 0.072, "HSE06": 0.071}, "η": {"r²SCAN": 0.2, "LAK": 0.19, "HSE06": 0.2}}, {"nucleus": "¹⁷O of atom 88", "is": "the most changed O within 4 Å", "neighbours_(and_how_many_O_each_metal_has)": "Ga at 1.84 Å (4 O), Ga at 1.90 Å (5 O), Ga at 1.91 Å (5 O)", "from_the_defect_Å": 3.94, "in_the_perfect_film": "Ga at 1.81 Å (4 O), Ga at 1.88 Å (5 O), Ga at 1.91 Å (5 O)", "moved_from_there_Å": 0.1, "in_the_perfect_film_in_r²SCAN": {"C_Q_MHz": 5.95, "η": 0.51}, "C_Q_MHz": {"r²SCAN": 5.9, "LAK": 5.52, "HSE06": 6.12}, "η": {"r²SCAN": 0.76, "LAK": 0.79, "HSE06": 0.74}}, {"nucleus": "⁷¹Ga of atom 24", "is": "the nearest metal to an H on metal", "neighbours": "O at 1.86, 1.88 and 1.90 Å; H at 1.56 Å; nearest metal Ga at 2.90 Å", "from_the_defect_Å": 1.56, "in_the_perfect_film": "O at 1.83, 1.87, 1.88 and 1.94 Å; nearest metal Ga at 2.89 Å", "moved_from_there_Å": 0.41, "in_the_perfect_film_in_r²SCAN": {"C_Q_MHz": 20.8, "η": 0.76}, "C_Q_MHz": {"r²SCAN": 29.8, "LAK": 29.8, "HSE06": 30.3}, "η": {"r²SCAN": 0.08, "LAK": 0.09, "HSE06": 0.09}}, {"nucleus": "⁷¹Ga of atom 22", "is": "the nearest metal to an H on metal", "neighbours": "O at 1.89, 1.91, 1.97 and 2.07 Å; H at 1.60 Å; nearest metal Ga at 2.93 Å", "from_the_defect_Å": 1.6, "in_the_perfect_film": "O at 1.81, 1.86, 1.92, 1.94 and 2.10 Å; nearest metal Ga at 2.92 Å", "moved_from_there_Å": 0.16, "in_the_perfect_film_in_r²SCAN": {"C_Q_MHz": -17.1, "η": 0.13}, "C_Q_MHz": {"r²SCAN": -19.2, "LAK": -19.2, "HSE06": -19.5}, "η": {"r²SCAN": 0.49, "LAK": 0.48, "HSE06": 0.48}}], "other_atoms_within_4_Å": {"columns": "the atom (and its neighbours), its distance from the defect in Å, C_Q in MHz in the perfect film in r²SCAN, the same here in r²SCAN, LAK and HSE06, and η here in r²SCAN", "rows": ["Ga 7 (4 O and 2 H, was 5 O) 1.65 -17.0 17.0 17.2 17.4 0.81", "Ga 6 (5 O and 1 H, was 5 O) 2.08 -12.5 -10.0 -10.2 -10.5 0.42", "O 85 (Ga4) 2.21 3.40 3.79 3.57 3.95 0.09", "O 73 (Ga3) 2.24 5.79 6.59 6.28 6.75 0.32", "O 171 (Ga3) 2.32 -4.86 5.67 5.42 5.79 0.25", "O 176 (Ga3) 2.46 -3.49 3.45 3.25 3.56 0.72", "O 175 (Ga3) 2.50 5.91 5.57 5.24 5.79 0.34", "O 80 (Ga3) 2.56 7.04 6.76 6.43 6.93 0.34", "O 90 (Ga4) 2.66 3.86 3.29 3.15 3.38 0.27", "O 118 (Ga3) 2.66 3.07 3.90 3.71 4.01 0.43", "O 158 (Ga3) 2.68 5.96 5.70 5.41 5.85 0.61", "Ga 39 (4 O) 2.86 24.8 25.7 25.6 26.3 0.50", "O 166 (Ga3) 2.95 5.21 5.01 4.75 5.18 0.54", "O 87 (Ga4) 3.00 2.23 2.23 2.17 2.23 0.97", "O 116 (Ga3) 3.02 5.80 6.22 5.85 6.43 0.37", "Ga 49 (4 O, was 5 O) 3.14 -13.3 21.6 21.6 22.1 0.56", "O 125 (Ga3) 3.15 6.07 6.33 5.96 6.52 0.23", "Ga 55 (5 O) 3.20 9.9 -8.5 -8.5 -8.9 0.98", "Ga 17 (5 O) 3.37 20.9 23.7 23.8 24.2 0.42", "Ga 64 (4 O) 3.46 -21.6 -17.2 -17.3 -17.9 0.20", "Ga 27 (5 O) 3.54 -15.7 -18.1 -18.2 -18.7 0.79", "Ga 61 (4 O) 3.66 2.2 2.4 2.4 2.4 0.66", "O 100 (Ga3) 3.68 5.40 5.87 5.50 6.08 0.34", "O 120 (Ga3) 3.75 7.34 7.39 7.15 7.48 0.33", "Ga 60 (6 O, was 5 O) 3.78 22.3 22.0 22.3 22.5 0.11", "O 104 (Ga4, was Ga3) 3.80 -3.33 -3.32 -3.15 -3.43 0.71", "Ga 16 (6 O, was 5 O) 3.86 29.8 29.2 29.5 30.0 0.15", "O 178 (Ga3) 3.97 6.33 6.03 5.68 6.20 0.21", "O 130 (Ga3) 3.98 4.75 4.43 4.15 4.57 0.56"]}, "run_times": ["r²SCAN ground state, with core levels and field gradients, in VASP, 2 runs (180 to 181 atoms): 475 to 583 s each on 16 vCPUs (Intel Xeon).", "LAK ground state, with core levels and field gradients, in VASP (181 atoms): 847 s on 16 vCPUs (AMD EPYC).", "HSE06 ground state, with core levels and field gradients, in VASP (181 atoms): 4,400 s on 16 vCPUs (AMD EPYC)."]}